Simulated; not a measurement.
{"property": "local vibrational modes of a defect", "host": "bulk hexagonal BN", "formula": "BN", "defect": "N on a site of B", "symbol": "N_B", "charge": "+2", "space_group_of_the_host": "P6_3/mmc", "series": ["Local modes of an atom on a site of B in bulk hexagonal BN", "Local modes of N_B in bulk hexagonal BN, by charge", "Local modes of N_B(+2) across hosts"], "method": "Every value is calculated by DFT, and not measured, in the plane-wave PAW program VASP 6.6.1, and is in the meta-GGA r²SCAN unless it's under another method's name. The cell has 96 sites, on the measured lattice (Wyckoff, Crystal Structures, volume 1, 1963), with one mean-value k-point, a cutoff of 500 eV and the PAW files B_GW and N_GW_new. Its charge has a uniform background, and its forces no correction for that. Each run began with a rough one in PBEsol, from neutral atoms, whose mismatch in charge can set off a BRMIX warning there. The form and spin that it starts from were the lowest at this charge in HSE06, in a search of many sites, shapes and spins in our DFT code, on an earlier build, in which this charge is stable for some Fermi levels. That leaves out states whose carrier spreads into the host's bands. Such a search misses a lower form in about 4% of cases. r²SCAN relaxed that start, and moved the light atom (N#1) by ±0.02 Å along three axes. The other force constants began as the perfect supercell's in r²SCAN, with guessed springs for new bonds. Those that a local mode needs were then calculated, by further moves along it, until at least 95% of it lay along calculated moves. That analysis is by our own code. To compare methods, the screened hybrid HSE06 and the GGAs PBEsol and RPBE were each set to relax the defect in that cell, and to move one light atom there along its stiffest axis. All keep that one lattice. Each method's own would change its values. There is no dispersion term, spin–orbit coupling, temperature or zero-point expansion of the lattice.", "lab_check": "For modes of heavier atoms, r²SCAN passed a check against 45 measured lines in semiconductors, with none in an oxide. It found no mode for one. Its harmonic values of the rest were 2.0% off on average and 9% at worst, and its changes between defects in one host were 8% off, with the right sign in 269 of the 270 that were over 3%. HSE06 was about 2% off, and PBEsol and RPBE 3 to 4% too low. Over both H and heavier atoms, 45 isotope shifts were 4.6% off. Most of the measured lines were read in abstracts, reviews and tables, and no mode in a gap of the host's bands was among them.", "known_error": "In 95 defects in oxides, nitrides and other crystals with wide gaps, a cell of about twice this size changed local modes by 0.5% on average and 2.6% at most, but for one that relaxed otherwise. A 2×2×2 k-mesh changed those of about 120 defects by 0.2% on average and 3% at most. Harder PAW files at 950 eV changed 115 defects' modes by 0.5% on average and 7% at most. Moving every atom changed three defects' by at most 0.2%. A mode near a band's edge can count as local in one cell and not in another, and one can be missed if it's weakly localised, above all in a gap, or if it lies mostly on a displaced neighbour. Under 1,000 cm⁻¹ HSE06's values, which come from its forces, are now and then rough. ", "definitions": "A local mode here lies outside the perfect crystal's phonon bands (over 1% above their top, or in a gap and 2.5% clear of them), and has at least 30% of its kinetic energy on the light atoms and their neighbours. The defect's other atoms may have modes of their own, which are given apart, and only where they were calculated and lie over 2% above the bands. The point group is that of the atoms within about 3 Å of the defect, to 0.05 Å. Modes that it makes degenerate are given as one, at their mean, since the cell's shape and its k-points can split them, and can lower the point group too. Wavenumbers are harmonic unless they're called anharmonic, and are for each element's commonest isotope. Whether a mode shows in infrared absorption or Raman scattering isn't calculated. A light atom's force constants and own wavenumbers are with every other atom held, along its three principal axes, and aren't lines of a spectrum. Its quartiles are those of the wavenumbers among which its kinetic energy along that axis is shared once all atoms move. Inside the host's bands these are rough, since they rest mostly on the perfect crystal's force constants, and are no sharp lines. A small v is a vacancy.", "notes": ["In the search this charge was not stable in r²SCAN, so it may not occur in equilibrium."], "structure_in_r²SCAN": {"shape": "One N lies on a 3-fold site of B, with 3 N at 1.35 Å.", "point_group": "D3h", "atoms_Å": {"N#1": "0.000 0.000 0.000", "N#2": "1.167 -0.674 0.001", "N#3": "-0.001 1.348 -0.001", "N#4": "-1.168 -0.675 0.000"}, "largest_force_left_eV/Å": 0.005}, "electrons_in_r²SCAN": {"net_spin_μB": 0, "least_gap_within_one_spin_at_the_k_point_eV": 0.9, "energies_of_other_net_spins_above_it_unrelaxed_eV": {"2 μB": 1.28}}, "top_of_the_host's_phonon_bands_in_r²SCAN": "1541 cm⁻¹, from the force constants of a perfect cell of 168 sites. Those lack the long-range field of the longest longitudinal optical waves, which may lie higher, or in a gap. Without that field a gap among the optical bands can also close, and a mode in it then isn't listed.", "local_modes": "In r²SCAN none was found about N#1, whose motion is shared among the host's own modes, or only weakly localised.", "light_atoms_in_r²SCAN": [{"atom": "N#1", "neighbours_Å": {"N#2": 1.347, "N#3": 1.348, "N#4": 1.349}, "principal_axes": [{"axis": "0.48 -0.88 0.00", "force_constant_eV/Å²": 62.4, "own_wavenumber_cm⁻¹": 1101, "quartiles_cm⁻¹": [690, 1170, 1320]}, {"axis": "-0.88 -0.48 0.00", "force_constant_eV/Å²": 61.9, "own_wavenumber_cm⁻¹": 1097, "quartiles_cm⁻¹": [690, 1170, 1320]}, {"axis": "0.00 0.00 1.00", "force_constant_eV/Å²": 18.1, "own_wavenumber_cm⁻¹": 592, "quartiles_cm⁻¹": [610, 660, 670]}]}], "own_wavenumber_of_N#1_along_its_stiffest_axis": {"by_method_cm⁻¹": {"r²SCAN": 1101, "HSE06": 1137, "PBEsol": 1106, "RPBE": 1093}, "methods'_range_as_%_of_their_mean": 4.0}, "bonds_by_method_Å": {"mean from N#1 to N#2, N#3 and N#4": {"r²SCAN": 1.348, "HSE06": 1.337, "PBEsol": 1.347, "RPBE": 1.353}}, "host_crystal": {"primitive_cell_Å": ["2.5040 0.0000 0.0000", "-1.2520 2.1685 0.0000", "0.0000 0.0000 6.6610"], "supercell_matrices": {"96 sites": [[3, 0, 1], [-3, 0, 1], [-2, -4, -1]]}}, "run_times": ["r²SCAN relaxation, force constants and local modes, in VASP, in the small cell (96 atoms): 648 s on 16 vCPUs (Intel Xeon).", "HSE06 relaxation and displacements, in VASP, in the small cell (96 atoms): 692 s on 16 vCPUs (Intel Xeon).", "PBEsol relaxation and displacements, in VASP, in the small cell (96 atoms): 188 s on 16 vCPUs (AMD EPYC).", "RPBE relaxation and displacements, in VASP, in the small cell (96 atoms): 190 s on 16 vCPUs (AMD EPYC).", "r²SCAN single point at another spin, in VASP, in the small cell (96 atoms): 134 s on 16 vCPUs (AMD EPYC)."]}